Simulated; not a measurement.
{"material": "amorphous La₈₅Ta₉Hf₆ oxide", "family": "amorphous high-κ oxides", "design": {"base": "La", "second": "Hf", "second_percent": 6, "third": "Ta", "third_percent": 9, "fourth": null, "fourth_percent": 0, "nitrogen": 0}, "nominal_atomic_percent": {"Hf": 2.29, "La": 32.44, "O": 61.83, "Ta": 3.44}, "method": "One cell of this glass, which learned potentials quenched from the melt and DFT then relaxed. One cell's values scatter about the glass's. Springs kept the hot anions from pairing. So fast a quench leaves more disorder than a real glass has, and the composition may really crystallise or unmix. VASP then calculated the cells in r²SCAN+rVV10 at one k-point, without spin. A cell counts as relaxed if no force is over 0.15 eV/Å. A learned potential proposes how the ions follow a strain or a field, and directions in which it slides are pinned. That can leave one cell's modulus a fifth too high. The moduli are Voigt's averages, an upper bound. Neighbours are counted within 1.32 times the cation's usual distance to its three nearest anions, and their means are over the cations. The mean bond length averages each kind of bond's median. The formation energy is from the elements' crystals and molecules, whose runs had their own cutoff and k-meshes, with no correction. The electrons' responses are plain r²SCAN's. The spectrum is of independent electrons on a finer mesh, with the empty bands raised by HSE06's shift. Tauc's line is fitted where α is 30,000 to 200,000 per cm, and no gap is given where it ends well below the cells' lowest transitions. The index is at 633 nm, from ε∞ in a finite field, with that spectrum's dispersion.", "check_against_measurements": {"summary": "Against measurements on dense films and bulk glasses of oxides and oxynitrides, this method's mean error, and its root-mean-square error in a change, were: density 1% low and 5% (45 cases); Young's modulus 18% low and 21% (29 cases); index 1% high and 3% (34 cases); dielectric constant κ 3% low and 37% (76 cases); Tauc gap 13% low and 23% (31 cases, and 1 with no value). Over amorphous materials of all sorts, they were 1% high and 2% for 50 bond lengths, and 1% high and 13% for 53 coordination numbers. No formation energy or thermal conductivity was compared.", "properties": {"density": {"bar": "met", "least_change_taken_as_resolved": "12%"}, "Young's modulus": {"bar": "missed, with an error in a change of 21% (23% among films), against a bar of 11% and 64% for predicting no change", "least_change_taken_as_resolved": "26%"}, "refractive index": {"bar": "missed, with an error in a change of 4.1% among films, against a bar of 3.5% and 19% for predicting no change", "least_change_taken_as_resolved": "7%"}, "dielectric constant κ": {"bar": "missed, with an error in a change of 37% (45% among films), against a bar of 15% and 90% for predicting no change", "least_change_taken_as_resolved": "57%"}, "Tauc gap": {"bar": "missed, with an error in a change of 23%, against a bar of 9% and 39% for predicting no change", "least_change_taken_as_resolved": "26%"}, "mean bond length": {"bar": "missed, with an error in a change of 2.7% among films, against a bar of 2% and 22% for predicting no change", "least_change_taken_as_resolved": "4%"}, "mean coordination number": {"bar": "missed, with an error in a change of 13% (15% among films), against a bar of 10% and 69% for predicting no change", "least_change_taken_as_resolved": "17%"}}}, "known_limit": "In the comparison with measurements, five of nine films with much La or Zr had a calculated κ of 1.6 to 1.8 times the measured one, though two of LaLuO₃ had a third too little. So a rise in κ that comes from adding either may not be real.", "atoms_in_the_cell": {"Hf": 2, "La": 32, "O": 62, "Ta": 4}, "density_g_per_cm3": 6.819, "youngs_modulus_gpa": 94.525, "mean_coordination": 6.842, "mean_bond_length_angstrom": 2.427, "formation_energy_ev_per_atom": -3.64, "static_dielectric_constant": 30.303, "refractive_index": 2.113, "tauc_gap_ev": 4.941, "bulk_modulus_gpa": 81.069, "shear_modulus_gpa": 36.198, "electronic_dielectric_constant": 4.317, "hse06_gap_between_levels_at_gamma_ev": 4.795, "failures": [], "structure_from_the_learned_potential": {"cubic_cell_side_angstrom": 11.776, "positions_angstrom": {"Hf": [[6.901, 10.057, 1.625], [7.238, 4.148, 9.783]], "La": [[8.711, 6.703, 1.18], [5.191, 3.941, 6.995], [4.24, 9.401, 9.406], [5.758, 9.476, 4.913], [6.541, 0.647, 10.741], [1.073, 2.134, 3.047], [6.35, 0.037, 7.374], [0.463, 6.31, 3.027], [11.35, 2.544, 8.865], [8.39, 2.911, 6.932], [4.469, 1.137, 4.248], [10.6, 5.817, 6.001], [3.774, 2.507, 9.919], [9.683, 3.752, 3.492], [0.23, 8.844, 7.574], [10.337, 6.122, 9.741], [9.708, 3.055, 0.079], [6.909, 5.946, 4.033], [3.184, 11.452, 0.703], [1.698, 3.833, 6.347], [2.509, 0.177, 7.511], [10.397, 11.513, 1.47], [1.578, 10.058, 3.735], [3.081, 7.224, 5.959], [9.555, 8.859, 4.256], [10.947, 0.224, 6.036], [5.862, 3.744, 0.998], [0.637, 8.504, 0.144], [2.537, 6.296, 9.58], [4.263, 7.86, 1.399], [7.558, 7.613, 7.658], [7.86, 0.726, 3.927]], "O": [[4.936, 5.232, 5.051], [8.451, 4.719, 5.371], [10.826, 1.08, 10.879], [1.367, 10.605, 6.045], [7.543, 7.793, 5.321], [9.431, 1.79, 2.051], [5.162, 3.111, 3.123], [8.719, 8.113, 9.677], [0.738, 11.16, 0.529], [2.42, 4.196, 10.74], [2.52, 4.12, 2.075], [4.656, 0.01, 9.193], [3.526, 2.429, 7.527], [4.723, 1.602, 0.123], [0.025, 4.142, 4.557], [2.075, 10.329, 10.297], [2.698, 0.345, 2.91], [8.649, 10.469, 2.788], [7.855, 8.716, 0.292], [9.211, 3.715, 9.2], [10.541, 10.072, 10.92], [6.468, 8.329, 2.612], [10.555, 7.111, 0.156], [9.859, 6.48, 3.531], [7.478, 2.675, 11.38], [8.099, 11.214, 0.242], [4.853, 5.658, 2.324], [2.578, 9.304, 1.53], [3.879, 7.649, 10.87], [0.68, 7.323, 5.658], [9.969, 7.206, 7.587], [11.343, 4.338, 1.749], [4.471, 11.43, 6.034], [7.816, 4.649, 2.218], [11.644, 8.732, 2.698], [6.548, 2.407, 8.681], [11.694, 4.622, 7.725], [0.513, 7.436, 9.683], [5.327, 4.28, 10.499], [11.533, 4.262, 10.838], [1.491, 6.209, 0.772], [6.917, 5.273, 8.097], [3.683, 8.64, 4.205], [9.785, 1.364, 7.701], [7.641, 10.657, 9.4], [7.56, 10.944, 5.544], [1.142, 2.371, 0.787], [0.841, 1.737, 6.869], [5.938, 11.274, 3.027], [10.428, 9.737, 6.029], [5.737, 9.061, 7.441], [1.635, 1.196, 9.803], [8.268, 5.315, 11.142], [2.447, 5.662, 4.29], [2.933, 2.932, 4.507], [0.044, 11.098, 8.566], [5.271, 10.175, 0.38], [3.288, 5.32, 7.504], [6.428, 1.909, 5.752], [2.71, 8.271, 8.032], [9.433, 1.942, 5.012], [11.632, 0.124, 3.545]], "Ta": [[1.16, 4.251, 0.415], [3.757, 4.506, 3.484], [0.481, 11.551, 10.355], [8.695, 9.698, 10.633]]}}, "structure_relaxed_by_dft": {"cubic_cell_side_angstrom": 11.665, "positions_angstrom": {"Hf": [[6.817, 10.144, 1.662], [7.039, 4.082, 9.697]], "La": [[8.545, 6.672, 0.991], [5.14, 3.984, 6.758], [4.237, 9.284, 9.414], [5.817, 9.537, 4.984], [6.288, 0.538, 10.714], [0.909, 2.173, 3.304], [6.683, 0.282, 7.346], [0.298, 6.262, 2.582], [11.042, 2.299, 8.74], [8.5, 3.214, 6.846], [4.397, 1.395, 4.499], [10.457, 6.188, 5.809], [3.803, 2.425, 9.538], [9.574, 3.849, 3.425], [0.53, 8.623, 7.76], [10.325, 5.921, 9.637], [9.426, 3.02, 0.079], [6.854, 6.042, 3.909], [3.007, 0.014, 0.998], [1.424, 3.99, 6.424], [2.551, 0.115, 7.347], [10.411, 11.445, 1.386], [1.448, 9.892, 3.888], [3.27, 7.284, 6.048], [9.429, 8.896, 4.022], [10.519, 0.046, 6.068], [5.593, 3.706, 1.014], [0.838, 8.407, 0.017], [2.842, 6.053, 9.805], [4.124, 7.931, 1.85], [7.511, 7.579, 7.684], [7.867, 0.932, 3.852]], "O": [[4.774, 5.513, 4.99], [8.326, 4.831, 5.205], [10.671, 0.96, 10.733], [1.975, 9.88, 6.244], [7.687, 7.772, 5.361], [9.39, 1.773, 2.069], [5.113, 3.264, 3.267], [8.571, 7.801, 9.861], [0.808, 10.925, 0.298], [2.275, 3.799, 10.468], [2.631, 3.942, 1.949], [4.531, 0.006, 9.073], [3.594, 2.239, 7.06], [4.492, 1.678, 0.058], [0.024, 4.461, 4.421], [1.76, 9.931, 9.72], [2.616, 0.48, 3.262], [8.583, 10.574, 2.658], [7.665, 8.727, 0.372], [8.999, 3.446, 9.248], [10.462, 9.842, 10.681], [6.464, 8.446, 2.716], [10.615, 6.889, 0.335], [9.599, 6.513, 3.294], [7.174, 2.616, 11.294], [8.078, 11.146, 0.119], [4.916, 5.698, 2.211], [2.454, 9.415, 1.721], [3.627, 7.807, 11.123], [1.015, 6.696, 6.216], [9.976, 7.261, 7.686], [11.283, 4.076, 1.668], [4.792, 11.391, 6.043], [7.721, 4.581, 2.118], [11.484, 8.662, 2.605], [6.285, 2.453, 8.597], [10.895, 4.368, 7.404], [0.65, 7.087, 9.659], [5.129, 4.432, 10.364], [11.385, 3.89, 10.685], [1.53, 5.817, 0.529], [6.942, 5.214, 7.985], [3.867, 8.692, 4.188], [9.151, 1.124, 7.622], [7.421, 10.275, 9.221], [8.005, 10.956, 5.499], [1.223, 2.007, 0.999], [0.689, 1.656, 6.631], [5.92, 11.402, 3.078], [10.914, 9.308, 5.593], [5.517, 8.636, 7.262], [1.594, 1.059, 9.56], [8.202, 5.172, 10.993], [2.535, 6.275, 3.552], [2.789, 3.368, 4.587], [11.447, 11.045, 8.275], [5.22, 10.432, 0.411], [3.288, 5.035, 7.588], [6.571, 2.043, 5.692], [2.946, 7.866, 8.249], [9.558, 2.097, 4.99], [11.468, 0.049, 3.588]], "Ta": [[1.179, 3.884, 0.37], [3.628, 4.715, 3.4], [0.4, 11.33, 10.084], [8.571, 9.553, 10.539]]}}, "run_times": ["melt and quench on the learned potential PET-MAD-S 1.6 (with VASP's single points, to correct its pressure), 6 runs (99 to 102 atoms): 8,714 to 13,717 s each on 4 vCPUs (AMD EPYC).", "r²SCAN+rVV10 relaxation in VASP, 6 runs (99 to 102 atoms): 1,075 to 5,423 s each on 16 vCPUs (AMD EPYC, Intel Xeon).", "r²SCAN response to a field in VASP, 4 runs (99 to 102 atoms): 2,634 to 5,373 s each on 16 vCPUs (AMD EPYC, Intel Xeon).", "r²SCAN+rVV10 force constants in VASP, 4 runs (99 to 102 atoms): 1,375 to 2,085 s each on 16 vCPUs (AMD EPYC, Intel Xeon).", "r²SCAN+rVV10 elastic constants in VASP, 6 runs (99 to 102 atoms): 2,200 to 9,377 s each on 16 vCPUs (AMD EPYC, Intel Xeon).", "HSE06 levels in VASP, 4 runs (99 to 102 atoms): 297 to 627 s each on 16 vCPUs (AMD EPYC, Intel Xeon).", "r²SCAN optical spectrum in VASP, 4 runs (99 to 102 atoms): 966 to 1,957 s each on 16 vCPUs (AMD EPYC, Intel Xeon)."]}